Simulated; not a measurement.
{"formula": "Ba2Si3O8", "space_group": "P2_1", "property": "point defect", "of": {"defect": "F on O's site", "site": ["O", "2a", 0.1469, 0.356, 0.3475]}, "method": {"name": "r²SCAN supercell at one k-point, searched from several starting structures in PBEsol, corrected for its size, and set against HSE06's band edges, with the energies of the states that are stable or nearly so from a larger supercell of 208 atoms", "program": "VASP 6.6.1, with our DFT code for the band edges and the permittivity, and pydefect 0.10.1 for the correction", "known_error": "Twenty donors' levels were 0.15 eV from measured ones on average, but the seven deeper than 0.1 eV were 0.4 off and the worst 1.4; formation energies were 0.5 eV off for Schottky and Frenkel pairs, nearly all in halides, and a like calculation of neutral oxygen vacancies was 0.8 eV off; those tests had no larger supercell."}, "notes": ["Only the nearest neighbours are listed, so longer bonds may be left out. An element's sites are numbered in the order in which the structure lists them. HSE06 often makes so wide a gap too narrow, by a few tenths of an eV or, in the widest, by over 2 eV, so levels may lie further from one edge or both than is given, and one just inside the true gap may be missed. The edges' error also passes into the formation energies of charged states, and of those with a shallow or localised carrier.", "The remaining notes are on the crystal's structure and ground state.", "The gap in r²SCAN is typically 20 to 30% too narrow, by our tests."], "caution": "Some of these results are doubtful; see the notes after them.", "values": {"host_band_gap_eV": 6.28, "stable_charges": [1, -1], "transition_levels": [{"charges": "+1/-1", "above_valence_band_eV": 3.85, "below_conduction_band_eV": 2.44}], "formation_energy_with_fermi_level_at_valence_band_top_eV": {"+1": -1.52, "0": 3.12, "-1": 6.17}, "formation_energy_with_fermi_level_in_mid_gap_eV": 1.62, "growth_for_these_energies": {"favours_the_defect": "most", "chemical_potentials_from_elements_at_0_K_eV": {"F": -5.06, "O": -4.59}, "in_equilibrium_with": ["elemental Si", "solid BaSi₂O₅ from the Materials Project", "solid BaF₂ from the Materials Project"]}}, "structure": {"cell": {"a": 12.47, "b": 4.693, "c": 13.992, "beta": 93.49}, "sites": [["Ba", "2a", 0.0819, 0, 0.1107], ["Ba", "2a", 0.083, 0.9547, 0.6112], ["Ba", "2a", 0.356, 0.4678, 0.5308], ["Ba", "2a", 0.3568, 0.4554, 0.0329], ["Si", "2a", 0.1498, 0.0221, 0.3886], ["Si", "2a", 0.1506, 0.9311, 0.8884], ["Si", "2a", 0.2236, 0.4323, 0.7752], ["Si", "2a", 0.224, 0.5289, 0.2758], ["Si", "2a", 0.4715, 0.5256, 0.812], ["Si", "2a", 0.475, 0.5268, 0.3123], ["O", "2a", 0.0293, 0.9531, 0.4153], ["O", "2a", 0.0309, 0.0097, 0.9152], ["O", "2a", 0.1409, 0.6031, 0.8424], ["O", "2a", 0.1469, 0.356, 0.3475], ["O", "2a", 0.184, 0.8576, 0.2898], ["O", "2a", 0.1898, 0.1003, 0.7923], ["O", "2a", 0.213, 0.4494, 0.1659], ["O", "2a", 0.2135, 0.499, 0.6644], ["O", "2a", 0.2352, 0.9539, 0.9787], ["O", "2a", 0.2347, 0.9815, 0.4778], ["O", "2a", 0.3428, 0.49, 0.8272], ["O", "2a", 0.3457, 0.4971, 0.3253], ["O", "2a", 0.4649, 0.9468, 0.5886], ["O", "2a", 0.4657, 0.9443, 0.0901], ["O", "2a", 0.4962, 0.8587, 0.7855], ["O", "2a", 0.4986, 0.3592, 0.7136]], "relaxed_in": "r²SCAN", "starting_structure": "a calculated one from the Materials Project"}, "ground_state": {"method": "r²SCAN", "program": "our DFT code", "energy_above_hull_meV_per_atom": 0, "magnetic_order": "none"}, "notes_on_the_results": {"notes": ["Charges from +1 to −1 were calculated, in a supercell of 104 atoms whose images lie 9.4 Å apart. There, at one mean-value k-point, away from Γ, VASP relaxed 29 defect structures with PBEsol, and then, with r²SCAN, the best at each charge that the defect held. A relaxation stops, often at its first step in the second functional, once it is predicted to gain under 4 meV more in the first or 8 meV in the second, and that gain is counted. One that runs out of steps may have up to 50 meV left. The size correction (after Kumagai and Oba) uses a static permittivity of 6.8 to 10.0 by axis. Each of three sites of O had its own search through the charges. The numbers here are for the site O4, on which the defect costs least in r²SCAN, to within 0.05 eV, at a charge of −1. Of the 16 sites that O has, only three were calculated.", "Aligned by the mean electrostatic potential, HSE06's valence-band top lies 0.80 eV below r²SCAN's, and its conduction-band bottom 0.31 eV above r²SCAN's, whose gap is 5.17 eV with the supercell's settings. Unless it is said below, a deep level stays put while those edges move, so its depth changes by that edge's shift.", "With r²SCAN, VASP also relaxed the states that are stable or nearly so in a larger supercell, of 208 atoms whose images lie 15.6 Å apart, and corrected them likewise. That changed their energies by −0.03 eV at +1, −0.02 eV at 0 and +0.07 eV at −1. The results include those changes, while the structures and any other state's energy are the first cell's. Counting from the valence-band top, the first cell alone gave (+1/−1) at 3.80 eV.", "The level (+1/−1) takes more than one electron at once (negative U), and there the charge 0 lies 0.80 eV higher.", "At a charge of +1, it has 2 Si at 1.75 to 1.83 Å, where O had 2 Si at 1.66 Å. At a charge of −1, it has 3 Si at 2.56 to 3.02 Å, 4 Ba at 2.71 to 2.99 Å and 7 O at 2.74 to 2.92 Å, where O had 2 Si at 1.66 Å and 3 O at 2.54 to 2.71 Å, and lies 1.9 Å off the site.", "The levels on the other sites are only for information, and are from r²SCAN's energies in the first supercell, counted from HSE06's valence-band top. On O9 it costs 1.68 eV less in mid-gap, and has (+1/0) at 4.78 eV; (0/−1) unsettled at 5.12 eV. On O16 it costs 0.26 eV more in mid-gap, and has (+1/−1) at 3.78 eV.", "F₂ and O₂ are taken as no richer than at 1000 K and 1 bar, and all else is at 0 K. With the Fermi level less than 1.52 eV above the valence-band top, or less than 0.12 eV below the conduction-band bottom, its energy is below zero, so it would form until it had pushed the Fermi level back."]}, "run_times": {"this_property": ["Our DFT code, r²SCAN single point (52 atoms, 12 k-points): 16 s on 16 vCPUs (AMD EPYC).", "Our DFT code, HSE06 single point with band energies (52 atoms, 6 k-points, bands at 6 k-points): 6.8 min on 32 vCPUs (AMD EPYC).", "Our DFT code, r²SCAN single point with band energies (52 atoms, 30 k-points, bands at 4 k-points): 24 s on 16 vCPUs (AMD EPYC).", "Our DFT code, r²SCAN DFPT Γ-point phonons, permittivity and Born charges with their ground state (52 atoms, 12 k-points, further k-points of its own for the field's response): 7.2 min on 16 vCPUs (AMD EPYC).", "pydefect, finite-size charge corrections, 32 runs: 2 to 4 s each on 4 vCPUs, summing to 88 s.", "Its runs, timed or not, include those on the perfect crystal, and any on an element, but not those behind its hull of competing phases."]}}